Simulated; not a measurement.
{"formula": "GeSi", "crystal": "ordered SiGe", "space_group": "F-43m", "property": "how much a point defect lowers the lattice thermal conductivity", "of": {"defect": "Be on Si's site", "site": "4c (0.25, 0.25, 0.25)", "charge": -2, "unpaired_electrons": 0, "guest's_distance_from_that_site_in_r²SCAN_Å": 0.0, "masses_amu": {"Be": 9.0, "Si": 28.1}, "1e20_per_cm3_as_percent_of_the_atoms": 0.21}, "series": ["Defects on Si's site in ordered SiGe, at a charge of −2, as scatterers of heat", "Be on Si's site in ordered SiGe, at each charge, as a scatterer of heat", "Be on Si's site in different crystals, at a charge of −2, as a scatterer of heat"], "method": {"programs": "VASP 6.6.1 for the forces, phono3py 4.13 for three-phonon scattering and the Boltzmann equation, FourPhonon 1.3 for four-phonon scattering, and our own scripts for the sum over the three lowest branches, isotope scattering (by Tamura's formula), relaxations, force constants and T-matrix", "steps": ["The defect's spin and starting structure were taken from a separate search of ours in VASP, among several structures. By that search's energies in r²SCAN, set against HSE06's band edges, this is its stable charge for Fermi levels from 0.13 to 1.09 eV above the valence-band top, in a gap of 1.09 eV.", "It was relaxed in r²SCAN in supercells of 64 and 216 sites, and from r²SCAN's structure in HSE06 and in PBEsol in 64, each at that method's own lattice constants, in a uniform background charge. Since one k-point can distort a defect in the small supercell, r²SCAN relaxed it there with 4 symmetric ones, and the force that one alone then leaves was taken out of the other two methods' relaxations. Its distances and stretching constants are given for the large supercell in r²SCAN, and for the small one in the other two.", "In each of those, force constants were calculated for the guest and its first neighbours, and for any far-moved or spin-bearing atoms and their neighbours, by moves of ±0.02 Å, with symmetry used for equivalent atoms. In r²SCAN's small supercell that was done for the nearest 17 atoms, out to about the second neighbours, and every method takes the outer ones' part from there. HSE06 and PBEsol take the change from the small supercell to the large one from r²SCAN. Further out, to about 11 Å, the change in the force constants comes from the defect's strain and the pure crystal's third-order constants.", "Each phonon's rate of scattering is the T-matrix's, which holds to all orders for one defect in an endless crystal (after Mingo and others, 2010). It's averaged over the defect's orientations, multiplied by the concentration, and added to the phonon's other rates. A rate that is given for a frequency is a weighted mean over the phonons within about 12% of it, each scaled to it as the fourth power (or within about 20% and as the square, for the pure crystal's). So near a sharp resonance it can be far from the rate at that very frequency. Mass and bonds interfere, so their separate parts don't add up to the whole. A resonance here is a frequency at which one scattering channel's phase shift rises through an odd multiple of π/2, where that channel scatters as strongly as it can. It may be sharp or very broad, and is counted only if the shift goes on by at least 0.1π before it falls back. The shifts are found with the crystal's spectrum smoothed over about 0.2% of its highest frequency, so a resonance that needs a sharper feature of that spectrum, such as a flat band's edge, isn't counted. In 200 tests on coarser grids of frequencies and wavevectors, 96% gave the same result within 3%. In the others the lowest resonance moved by up to 60%, or was found on only one grid.", "The pure crystal was relaxed in each method, at 0 K and with no thermal expansion. HSE06's was relaxed in r²SCAN with the hybrid's change in the forces and stress added, as found in a supercell of 64 atoms.", "Its harmonic force constants come from moving each atom by ±0.02 Å, in r²SCAN in a supercell of 216 atoms. HSE06's and PBEsol's are those, plus the method's own difference from r²SCAN in 64 atoms. Each supercell has one k-point, away from Γ, and a cutoff of 420 eV. The host's Ge has its d shell in the PAW core. The dipoles' long-range part has VASP's Born charges in PBEsol, and the electronic permittivity in r²SCAN from our DFT code.", "Its third- and fourth-order constants were fitted to the forces in small, randomly shaken supercells, in r²SCAN and in PBEsol. HSE06 has no fit of its own. It takes r²SCAN's, with the third order multiplied by 1.01, the ratio of the two methods' cubic forces in one shaken supercell.", "The conductivity is the lattice's alone, with three-phonon, four-phonon and natural isotope scattering, and is a mean over directions unless one is named. Relaxation times were summed over a mesh of 29,791 wavevectors, except in the three lowest branches, which our own script summed over 6,000 distinct ones that crowd towards Γ. There the three- and four-phonon rates are interpolated, with the three-phonon ones near Γ calculated on meshes two and four times as fine. For longer waves than were calculated, both are taken to fall as the square of the frequency. What the full solution of the Boltzmann equation adds to the relaxation times' result was taken from a mesh of 9,261 wavevectors, and the tunnelling between branches was added."], "known_error": "This method missed our pass mark against measurements at 300 K. For 11 impurities that give few free carriers, r²SCAN's added thermal resistivity is typically off by a factor of 1.6, either way, where the mark was 1.5. The worst three are off by 2.5 to 3, and the conductivity itself typically by 22%. Of 21 pairs of their samples that differ clearly, 15 are in the right order. A twelfth impurity gave no result. It's much worse for dopants that give free carriers. For five in Si, 3C-SiC and GaN, the measured added resistivity is typically four times r²SCAN's, and can be far more, probably because the carriers' own scattering is left out. So these values aren't those of a crystal with that many free carriers. The change in the force constants is cut off beyond the nearest atoms, in every method alike. Against r²SCAN's own forces for a frozen sound wave, on ten dopants, that put the bonds' part of the scattering off by about 10% in the middle of the acoustic band, and by a typical factor of 1.5 (2.7 at worst) at the lowest frequencies tested, either way. Against published calculations of 12 defects, r²SCAN's added resistivity is within 40% for nine. For three shallow dopants it's about two to four times smaller than theirs, which we haven't explained."}, "results": {"r²SCAN": {"mean_conductivity_at_300_K_without_free_carriers_W_per_m_K": {"pure": 128, "1e17 per cm³": 128, "1e18 per cm³": 127, "1e19 per cm³": 124, "1e20 per cm³": 98.1, "1e21 per cm³": 44.9}, "defects_per_cm3_that_lower_it_by": {"a tenth": 3.4e+19, "half": 4.2e+20}, "with_1e20_defects_per_cm3": {"fall_at_300_K_percent": 23, "added_thermal_resistivity_at_300_K_m_K_per_kW": 2.4, "conductivity_at_300_K_with_part_of_the_scattering_W_per_m_K": {"the change of mass alone": 119, "the change of the bonds alone": 98.5}, "other_conductivities_W_per_m_K": {"at 200 K": {"pure": 194, "with_defects": 142}, "at 400 K": {"pure": 95.0, "with_defects": 76.1}, "at 600 K": {"pure": 61.1, "with_defects": 52.1}, "with boundaries that limit free paths to 20 nm, at 300 K": {"pure": 10.5, "with_defects": 9.51}, "with boundaries that limit free paths to 100 nm, at 300 K": {"pure": 29.5, "with_defects": 24.4}, "with boundaries that limit free paths to 1000 nm, at 300 K": {"pure": 73.1, "with_defects": 55.4}}, "below_which_half_of_the_heat_is_carried_by_relaxation_times_at_300_K": {"frequency_THz": {"pure": 2.1}, "free_path_nm": {"pure": 780}}, "mean_scattering_rates_of_phonons_at_300_K_per_ns": {"0.5 THz": {"by_the_defects": 0.0042, "by_their_mass_alone": 0.00066, "by_their_bonds_alone": 0.0035, "in_the_pure_crystal": 0.74}, "1 THz": {"by_the_defects": 0.067, "by_their_mass_alone": 0.011, "by_their_bonds_alone": 0.059, "in_the_pure_crystal": 1.9}, "1.5 THz": {"by_the_defects": 0.37, "by_their_mass_alone": 0.059, "by_their_bonds_alone": 0.34, "in_the_pure_crystal": 2.6}, "2 THz": {"by_the_defects": 1.5, "by_their_mass_alone": 0.22, "by_their_bonds_alone": 1.5, "in_the_pure_crystal": 4.0}, "3 THz": {"by_the_defects": 15, "by_their_mass_alone": 2.4, "by_their_bonds_alone": 16, "in_the_pure_crystal": 22}, "4 THz": {"by_the_defects": 14, "by_their_mass_alone": 4.1, "by_their_bonds_alone": 15, "in_the_pure_crystal": 33}}}, "lowest_resonance": "none up to 4.8 THz, below which over 90% of the pure crystal's heat is carried", "the_guest's_neighbours": [{"to": "4 Ge", "distance_Å": 2.24, "stretching_constant_eV_per_Å2": 5.4}], "Si's_neighbours_in_the_pure_crystal": [{"to": "4 Ge", "distance_Å": 2.4, "stretching_constant_eV_per_Å2": 7.3}], "principal_stiffnesses_against_moving_that_atom_alone_eV_per_Å2": {"Be": [8.8, 8.8, 8.8], "Si in the pure crystal": [13.1, 13.1, 13.1]}}, "HSE06": {"mean_conductivity_at_300_K_without_free_carriers_W_per_m_K": {"pure": 133, "1e17 per cm³": 133, "1e18 per cm³": 133, "1e19 per cm³": 129, "1e20 per cm³": 102, "1e21 per cm³": 47.3}, "defects_per_cm3_that_lower_it_by": {"a tenth": 3.3e+19, "half": 4.2e+20}, "with_1e20_defects_per_cm3": {"fall_at_300_K_percent": 24, "added_thermal_resistivity_at_300_K_m_K_per_kW": 2.3, "conductivity_at_300_K_with_part_of_the_scattering_W_per_m_K": {"the change of mass alone": 124, "the change of the bonds alone": 102}, "other_conductivities_W_per_m_K": {"at 200 K": {"pure": 203, "with_defects": 148}, "at 400 K": {"pure": 99.5, "with_defects": 79.0}, "at 600 K": {"pure": 64.4, "with_defects": 54.4}, "with boundaries that limit free paths to 20 nm, at 300 K": {"pure": 10.7, "with_defects": 9.68}, "with boundaries that limit free paths to 100 nm, at 300 K": {"pure": 30.5, "with_defects": 24.8}, "with boundaries that limit free paths to 1000 nm, at 300 K": {"pure": 75.5, "with_defects": 56.4}}, "below_which_half_of_the_heat_is_carried_by_relaxation_times_at_300_K": {"frequency_THz": {"pure": 2.2}, "free_path_nm": {"pure": 810}}, "mean_scattering_rates_of_phonons_at_300_K_per_ns": {"0.5 THz": {"by_the_defects": 0.004, "by_their_mass_alone": 0.00064, "by_their_bonds_alone": 0.0034, "in_the_pure_crystal": 0.68}, "1 THz": {"by_the_defects": 0.063, "by_their_mass_alone": 0.011, "by_their_bonds_alone": 0.056, "in_the_pure_crystal": 1.9}, "1.5 THz": {"by_the_defects": 0.34, "by_their_mass_alone": 0.057, "by_their_bonds_alone": 0.32, "in_the_pure_crystal": 2.6}, "2 THz": {"by_the_defects": 1.4, "by_their_mass_alone": 0.21, "by_their_bonds_alone": 1.4, "in_the_pure_crystal": 3.8}, "3 THz": {"by_the_defects": 17, "by_their_mass_alone": 2.4, "by_their_bonds_alone": 18, "in_the_pure_crystal": 22}, "4 THz": {"by_the_defects": 15, "by_their_mass_alone": 4.2, "by_their_bonds_alone": 16, "in_the_pure_crystal": 30}}}, "lowest_resonance": "none up to 4.9 THz, below which over 90% of the pure crystal's heat is carried", "the_guest's_neighbours": [{"to": "4 Ge", "distance_Å": 2.24, "stretching_constant_eV_per_Å2": 5.6}], "Si's_neighbours_in_the_pure_crystal": [{"to": "4 Ge", "distance_Å": 2.4, "stretching_constant_eV_per_Å2": 7.7}], "principal_stiffnesses_against_moving_that_atom_alone_eV_per_Å2": {"Be": [9.2, 9.2, 9.2], "Si in the pure crystal": [13.5, 13.5, 13.5]}}, "PBEsol": {"mean_conductivity_at_300_K_without_free_carriers_W_per_m_K": {"pure": 107, "1e17 per cm³": 107, "1e18 per cm³": 107, "1e19 per cm³": 104, "1e20 per cm³": 82.4, "1e21 per cm³": 38.9}, "defects_per_cm3_that_lower_it_by": {"a tenth": 3.4e+19, "half": 4.4e+20}, "with_1e20_defects_per_cm3": {"fall_at_300_K_percent": 23, "added_thermal_resistivity_at_300_K_m_K_per_kW": 2.8, "conductivity_at_300_K_with_part_of_the_scattering_W_per_m_K": {"the change of mass alone": 101, "the change of the bonds alone": 83.1}, "other_conductivities_W_per_m_K": {"at 200 K": {"pure": 168, "with_defects": 122}, "at 400 K": {"pure": 77.5, "with_defects": 62.5}, "at 600 K": {"pure": 48.1, "with_defects": 41.6}, "with boundaries that limit free paths to 20 nm, at 300 K": {"pure": 9.7, "with_defects": 8.71}, "with boundaries that limit free paths to 100 nm, at 300 K": {"pure": 26.1, "with_defects": 21.2}, "with boundaries that limit free paths to 1000 nm, at 300 K": {"pure": 61.0, "with_defects": 46.0}}, "below_which_half_of_the_heat_is_carried_by_relaxation_times_at_300_K": {"frequency_THz": {"pure": 1.9}, "free_path_nm": {"pure": 840}}, "mean_scattering_rates_of_phonons_at_300_K_per_ns": {"0.5 THz": {"by_the_defects": 0.006, "by_their_mass_alone": 0.00082, "by_their_bonds_alone": 0.0052, "in_the_pure_crystal": 0.9}, "1 THz": {"by_the_defects": 0.099, "by_their_mass_alone": 0.014, "by_their_bonds_alone": 0.089, "in_the_pure_crystal": 2.1}, "1.5 THz": {"by_the_defects": 0.58, "by_their_mass_alone": 0.077, "by_their_bonds_alone": 0.56, "in_the_pure_crystal": 2.7}, "2 THz": {"by_the_defects": 3.4, "by_their_mass_alone": 0.36, "by_their_bonds_alone": 3.7, "in_the_pure_crystal": 7.5}, "3 THz": {"by_the_defects": 25, "by_their_mass_alone": 4.3, "by_their_bonds_alone": 25, "in_the_pure_crystal": 34}, "4 THz": {"by_the_defects": 18, "by_their_mass_alone": 4.6, "by_their_bonds_alone": 20, "in_the_pure_crystal": 35}}}, "lowest_resonance": "none up to 4.4 THz, below which over 90% of the pure crystal's heat is carried", "the_guest's_neighbours": [{"to": "4 Ge", "distance_Å": 2.23, "stretching_constant_eV_per_Å2": 5.6}], "Si's_neighbours_in_the_pure_crystal": [{"to": "4 Ge", "distance_Å": 2.41, "stretching_constant_eV_per_Å2": 7.2}], "principal_stiffnesses_against_moving_that_atom_alone_eV_per_Å2": {"Be": [8.9, 8.9, 8.9], "Si in the pure crystal": [12.3, 12.3, 12.3]}}}, "agreement": "At 300 K, 1e20 of these defects per cm³ lower the mean conductivity by 23% in r²SCAN, 24% in HSE06 and 23% in PBEsol. So the methods roughly agree on the added resistivity, whose largest value is 1.21 times the smallest. Beside that of the Si that it replaces, the guest's mean stiffness is 32% lower in r²SCAN, 31% lower in HSE06 and 28% lower in PBEsol. In every method the change of the bonds alone scatters more than that of mass. None of them has a resonance in the range that was searched.", "structure": {"host": {"cell_in_Å": {"r²SCAN": {"a": 5.553}, "HSE06": {"a": 5.546}, "PBEsol": {"a": 5.56}}, "sites_in_r²SCAN": [["Ge", "4a", 0.0, 0.0, 0.0], ["Si", "4c", 0.25, 0.25, 0.25]], "starting_structure": "a calculated one from the Materials Project"}, "the_guest's_place_in_r²SCAN_as_fractions_of_the_cell": [0.25, 0.25, 0.25], "nearby_atoms_in_r²SCAN_in_Å_from_the_guest_with_x_along_a_and_y_in_the_plane_of_a_and_b": [["Be", 0.0, 0.0, 0.0], ["Ge", -1.3, -1.3, -1.3], ["Ge", 1.3, -1.3, 1.3], ["Ge", -1.3, 1.3, 1.3], ["Ge", 1.3, 1.3, -1.3], ["Si", 2.75, 2.75, -0.04], ["Si", -2.75, -2.75, -0.04], ["Si", -2.75, -0.04, -2.75], ["Si", 0.04, 2.75, -2.75], ["Si", 2.75, -0.04, 2.75], ["Si", 0.04, -2.75, 2.75], ["Si", 2.75, -2.75, 0.04], ["Si", -0.04, -2.75, -2.75], ["Si", 2.75, 0.04, -2.75], ["Si", -2.75, 2.75, 0.04], ["Si", -2.75, 0.04, 2.75], ["Si", -0.04, 2.75, 2.75]]}, "notes": {"on all the methods": ["These values are for this defect alone, spread at random, with no clusters or precipitates. The higher concentrations may be far more than the crystal can dissolve.", "A charged defect comes with free carriers or with other defects that balance its charge, and their own scattering is left out, as is any heat that carriers conduct. For a shallow dopant, the free carriers can scatter more than the dopant does.", "Spin–orbit coupling is left out.", "In r²SCAN, the added resistivity at 1e20 per cm³ changes by 0.85% without the finest mesh of wavevectors, by relaxation times, and by 18% if the second neighbours' own force constants come from the strain alone. So the change in the bonds reaches far, and some of it probably lies beyond the atoms that were moved.", "The real material's atoms are disordered, which scatters phonons strongly. This ordered model conducts much better, so a defect lowers its conductivity by a larger share.", "The pure crystal's own force constants and scattering rates were calculated once beforehand, in 105 core-hours, which the runs below leave out.", "VASP prints its BRMIX warning once in a charged cell's first, rough run, since that starts from neutral atoms' density. That one is harmless."], "on r²SCAN": ["Left free, it lost some of the symmetry of r²SCAN's structure in the small supercell, but gained only 1 meV by that. The single k-point lacks that symmetry too and is the likely cause, so it was relaxed again with the symmetry held, and that is the structure used."]}, "run_times": ["r²SCAN relaxation in VASP, 3 runs (64 to 216 atoms): 229 to 1,157 s each on 32 vCPUs (AMD EPYC, Intel Xeon).", "r²SCAN relaxation in VASP (64 atoms): 76 s on 16 vCPUs (Intel Xeon).", "r²SCAN force constants in VASP (64 atoms): 404 s on 16 vCPUs (Intel Xeon).", "the change in the force constants, and the supercell's stability, 4 runs: 1 to 2 s each on 4 vCPUs (AMD EPYC, Intel Xeon).", "r²SCAN force constants in VASP, 2 runs (216 atoms): 837 to 1,575 s each on 32 vCPUs (AMD EPYC, Intel Xeon).", "the T-matrix, and the Boltzmann equation in phono3py, 3 runs: 349 to 510 s each on 16 vCPUs (AMD EPYC).", "the scattering's phase shifts, for any resonances, 3 runs: 80 to 114 s each on 16 vCPUs (AMD EPYC).", "HSE06 relaxation in VASP (64 atoms): 326 s on 16 vCPUs (Intel Xeon).", "HSE06 force constants in VASP (64 atoms): 1,263 s on 16 vCPUs (AMD EPYC).", "PBEsol relaxation in VASP (64 atoms): 51 s on 16 vCPUs (Intel Xeon).", "PBEsol force constants in VASP (64 atoms): 146 s on 16 vCPUs (AMD EPYC)."]}